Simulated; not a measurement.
{"formula": "Sc3Ni7Si4", "space_group": "C2/m", "property": "Bader charges", "method": {"name": "r²SCAN, with Bader's analysis of the density", "program": "our DFT code", "known_error": "In our tests on over 100 crystals, our DFT code's and VASP's mean charges of an element differed by 0.01 e in the median, and by about 0.3 e at most, in perchlorates, where our DFT code's match a calculation with all the electrons."}, "notes": ["Sites are numbered by element in the order of the structure's list, and are given only where an element's atoms differ by 0.05 e or more.", "A Bader charge is not an oxidation state: in a salt it's usually smaller, and in an alloy it also counts how the atoms share the space.", "Our own script averages the atoms' charges, and gives any maximum of the density on a bond between two like atoms of a non-metal or metalloid to those atoms.", "Electrons between the atoms, as in an electride, count as an atom's unless the density has a maximum there."], "values": {"mean_charges_e": {"Sc": 1.6, "Ni": -0.58, "Si": -0.19}, "charges_of_unlike_sites_e": {"Si1": -0.11, "Si2": -0.26}, "mean_basin_volumes_Å3": {"Sc": 10.1, "Ni": 13.7, "Si": 14.5}}, "structure": {"cell": {"a": 14.063, "b": 3.704, "c": 8.668, "beta": 125.26}, "sites": [["Sc", "2a", 0, 0, 0], ["Sc", "4i", 0.3248, 0, 0.3301], ["Ni", "2c", 0, 0, 0.5], ["Ni", "4i", 0.1651, 0, 0.425], ["Ni", "4i", 0.3114, 0, 0.9731], ["Ni", "4i", 0.4912, 0, 0.7137], ["Si", "4i", 0.1116, 0, 0.8274], ["Si", "4i", 0.3359, 0, 0.7296]], "relaxed_in": "r²SCAN", "starting_structure": "a calculated one from the Alexandria database"}, "ground_state": {"method": "r²SCAN", "program": "our DFT code", "energy_above_hull_meV_per_atom": 48, "magnetic_order": "none"}, "run_times": {"this_property": ["Our DFT code, r²SCAN single point with Bader charges (14 atoms, 540 k-points): 30 s on 16 vCPUs (AMD EPYC)."]}}